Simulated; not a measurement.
{"series": "Loss of X from Sn(SiH3)X3 as a radical, in the gas", "what_changes": "the ligand X", "about": "These values are gathered from the members' own records, and the series may have further members that aren't given here. A pair of members is compared in the methods that have both. The methods disagree on it if two put it in opposite orders, each by more than any stated margin, and it's otherwise too close to tell if one is within that margin. Signs are counted likewise. A percentage is null where the mean size is within the margin. Agreement between methods doesn't show that they're right.", "quantities": [{"quantity": "the reaction's enthalpy at 298 K, in kJ/mol", "methods_and_checks": ["Single points, in Gaussian bases, on PBE0-D3(BJ) structures, with shared vibrational and spin–orbit terms. CCSD(T) is in a triple-zeta basis, with MP2's correction to quadruple zeta. A member may never have been made. The check that follows covers only the members that are marked as within it. On 36 measured main-group bond enthalpies (nearly all to H, halogens or alkyls, and none of them to Ga or In), ωB97M-V is off by a mean of 10 kJ/mol (3.1%), and passes the marks that were set beforehand."], "members": [{"member": "SnH3(SiH3) (X = H)", "note": "It's within the check.", "ωB97M-V": 309.3, "PBE0-D3(BJ)": 298.3, "r²SCAN-D4": 298.7, "ωB97M(2)": 311.7, "CCSD(T)": 311.2}, {"member": "SnMe3(SiH3) (X = Me)", "note": "It's within the check.", "ωB97M-V": 285.4, "PBE0-D3(BJ)": 276.2, "r²SCAN-D4": 257.8, "ωB97M(2)": 290.2, "CCSD(T)": 285.1}, {"member": "Sn(SiH3)Cl3 (X = Cl)", "note": "It's within the check.", "ωB97M-V": 363.3, "PBE0-D3(BJ)": 356.0, "r²SCAN-D4": 354.6, "ωB97M(2)": 365.7, "CCSD(T)": 357.9}], "agreement": {"margin": 4.0, "all methods": {"on_each_member's_sign": {"agree": 3, "disagree": 0}, "on_each_pair's_order": {"agree": 3, "disagree": 0}}, "PBE0-D3(BJ) against ωB97M-V": {"on_each_member's_sign": {"agree": 3, "disagree": 0}, "on_each_pair's_order": {"agree": 3, "disagree": 0}, "mean_difference": -9.17, "mean_absolute_difference_as_percent_of_the_mean_size": 2.9, "mean_absolute_difference_in_changes_between_members_as_percent_of_their_mean_size": 4.7}, "r²SCAN-D4 against ωB97M-V": {"on_each_member's_sign": {"agree": 3, "disagree": 0}, "on_each_pair's_order": {"agree": 3, "disagree": 0}, "mean_difference": -15.6, "mean_absolute_difference_as_percent_of_the_mean_size": 4.9, "mean_absolute_difference_in_changes_between_members_as_percent_of_their_mean_size": 24.3}, "ωB97M(2) against ωB97M-V": {"on_each_member's_sign": {"agree": 3, "disagree": 0}, "on_each_pair's_order": {"agree": 3, "disagree": 0}, "mean_difference": 3.2, "mean_absolute_difference_as_percent_of_the_mean_size": 1.0, "mean_absolute_difference_in_changes_between_members_as_percent_of_their_mean_size": 3.1}, "CCSD(T) against ωB97M-V": {"on_each_member's_sign": {"agree": 3, "disagree": 0}, "on_each_pair's_order": {"agree": 3, "disagree": 0}, "mean_difference": -1.27, "mean_absolute_difference_as_percent_of_the_mean_size": 0.8, "mean_absolute_difference_in_changes_between_members_as_percent_of_their_mean_size": 9.4}}}, {"quantity": "the length of the bond that breaks, in Å", "methods_and_checks": ["Relaxed in PBE0-D3(BJ), in the DFT code. On 33 measured gas-phase bond lengths, PBE0-D3(BJ) is off by a mean of 0.009 Å (0.5%), and passes the marks that were set beforehand."], "members": [{"member": "SnH3(SiH3) (X = H)", "PBE0-D3(BJ)": 1.709}, {"member": "SnMe3(SiH3) (X = Me)", "PBE0-D3(BJ)": 2.151}, {"member": "Sn(SiH3)Cl3 (X = Cl)", "PBE0-D3(BJ)": 2.318}]}]}